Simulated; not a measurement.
{"formula": "Bi2Te3", "space_group": "R-3m", "property": "the optical frequencies, with the atoms that move in each", "method": {"name": "lattice dynamics at Γ, starting from the crystal as relaxed in r²SCAN+rVV10", "program": "our DFT code", "run_in": "r²SCAN+rVV10", "as_run": ["Our DFT code calculated the vibrations at Γ from displacements in r²SCAN+rVV10, for the relaxed crystal."], "in_general": "The harmonic frequencies at the zone centre of the primitive cell are calculated in the ground state's own method and magnetic order, for a metal or an insulator. They leave out the longitudinal shift, anharmonicity and the rest of the zone, so they can't show that a crystal is stable. Against 15 or more crystals' measurements, r²SCAN's and HSE06's highest frequency was typically 2 or 3% off, more if soft. Our DFT code gives the force constants, or VASP the forces on displaced atoms, from which our own scripts take them. The scripts impose the crystal's symmetry and the acoustic sum rule, and find the modes."}, "notes": ["Our DFT code calculated the vibrations at Γ from displacements in r²SCAN+rVV10, for the relaxed crystal."], "structure": {"cell": {"a": 4.393, "c": 31.47}, "sites": [["Bi", "6c", 0, 0, 0.3982], ["Te", "3a", 0, 0, 0], ["Te", "6c", 0, 0, 0.2141]], "relaxed_in": "r²SCAN+rVV10", "starting_structure": "a measured one from the Crystallography Open Database"}, "values": {"lowest_optical_vibration_at_Γ_in_cm⁻¹": 39, "highest_vibration_at_Γ_without_the_longitudinal_shift_in_cm⁻¹": 146}, "notes_on_the_results": {"notes": ["Optical vibrations at Γ in cm⁻¹, each with the element that has the largest share of its kinetic energy: 39 (×2, 72% Bi), 61 (54% Bi), 65 (×2, 56% Te), 103 (×2, 96% Te), 110 (95% Te), 110 (×2, 72% Te), 136 (57% Te), 146 (54% Te). In a polar crystal these are the transverse frequencies.", "Each element's frequency in cm⁻¹, if one of its atoms moved in every primitive cell, all in step, with the other atoms held, as a root mean square over sites and directions: Bi 75 and Te 93. The root mean square of all the frequencies at Γ, with the three acoustic ones as zero, is 86 cm⁻¹."]}, "run_times": {"this_calculation": ["Our DFT code, r²SCAN+rVV10 finite-difference Γ-point phonons with their ground state, 2 runs (5 atoms): 82 s (338 k-points) and 3.0 min (968 k-points) on 16 vCPUs (Intel Xeon)."]}}